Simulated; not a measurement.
{"formula": "Ac2MgNpS6", "space_group": "P2_1/c", "property": "Mössbauer parameters", "of": {"nucleus": "237Np"}, "method": {"name": "r²SCAN+rVV10", "program": "dft", "known_error": "In our tests its isomer shifts missed 6 measured ones by 6 mm/s on average, of a range of 92."}, "notes": ["The parameters are for atoms at rest. They are calculated with harder PAW data than usual. Velocities are for the γ ray of 59.54 keV. The coupling is eQVzz, for the ground level's tabulated quadrupole moment Q of +3886 mb (Stone, IAEA, INDC(NDS)-0833, 2021).", "The isomer shift is against NpAl₂, from the density at the nucleus by a straight line that is fitted to the measured shifts of 6 sites. So few sites, of which only one is in a metal, make the known error itself unsure. The one of Np(VI) was missed by 16 mm/s when it was left out of the fit. We haven't compared this nucleus's calculated couplings with measured ones.", "Spin–orbit coupling is left out, which can move the gradients at and beside Np. In our tests it moved some heavy elements' by next to nothing, and Bi's in Bi₂Se₃ by over half.", "The gradients are those of the magnetic state, whose order, uneven filling of the orbitals or slight distortion can give a site a gradient or an asymmetry that the structure's symmetry forbids.", "The remaining notes are on the crystal's structure and ground state.", "A partly filled 5f shell has several states in r²SCAN, and a calculation can end in one that is up to 0.1 eV per atom above the lowest, with another gap and another ranking of the magnetic orders.", "The ground state's moments on neptunium are the spins alone, without the orbital moments that spin–orbit coupling brings. The real moments on neptunium, and their order, may be quite different, or they may vanish.", "r²SCAN puts the filled 5f levels of neptunium too high and the empty ones too low, so the real gap may be much wider than r²SCAN's.", "With spin–orbit coupling a gap in r²SCAN+rVV10 is usually too narrow, so it needn't be nearer the real one than the gap without.", "r²SCAN+rVV10 can choose the wrong magnetic order, or give one to a crystal that really has none."], "values": {"sites": {"Np": {"isomer_shift_mm_per_s": -6, "quadrupole_coupling_mm_per_s": null}}}, "structure": {"cell": {"a": 6.796, "b": 7.411, "c": 11.899, "beta": 123.79}, "sites": [["Mg", "2a", 0, 0, 0], ["Ac", "4e", 0.2191, 0.0866, 0.7485], ["Np", "2d", 0.5, 0, 0.5], ["S", "4e", 0.1258, 0.1933, 0.4448], ["S", "4e", 0.2575, 0.6891, 0.4453], ["S", "4e", 0.3538, 0.03, 0.2431]], "relaxed_in": "r²SCAN+rVV10", "starting_structure": "a calculated one from the Alexandria database"}, "ground_state": {"method": "r²SCAN+rVV10", "program": "dft", "energy_above_hull_meV_per_atom": 52, "magnetic_order": "ferromagnetic"}, "notes_on_the_results": {"notes": ["At Np the calculation gives a quadrupole coupling eQVzz of +17.51 mm/s, from Vzz = +8.95 at 83° to its shortest bond (to S) and η = 0.59, with Vzz in 10²¹ V/m².", "No quadrupole coupling is given as a value, since the f shell may be partly filled, and this calculation can't be relied on for which of its orbitals are filled.", "No hyperfine field is given, since at Np it usually comes mostly from the 5f electrons' orbital moment, which needs spin–orbit coupling."]}, "run_times": {"this_property": ["r²SCAN+rVV10 single point with electric field gradients (20 atoms, 96 k-points, spin-polarised, 800 eV cutoff): 7.9 min on 16 vCPUs (Intel Xeon)."]}}